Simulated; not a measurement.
{"formula": "SnP4O12", "space_group": "C2/c", "property": "band gap", "method": {"name": "HSE06, without phonons or spin–orbit coupling, but for the values that name the coupling", "program": "dft", "known_error": "In our tests on crystals other than halides to which it gave 4 to 6 eV, HSE06 missed 14 measured band gaps by 0.4 eV on average, nearly always too narrow, and 28 edges of absorption by as much, either way."}, "notes": ["HSE06's band edges were sought on its k-mesh, at points where the ground state's bands lie at or near their edges, and where its own levels pointed to a narrower gap. So a place that symmetry doesn't fix is usually taken from those bands, and is only rough.", "The change that spin–orbit coupling makes to the gap is from HSE06 made self-consistent with it.", "Coordinates of k are in the reciprocal axes of the conventional cell."], "caution": "The crystal's structure or ground state is in some doubt; see the notes after the results.", "structure": {"cell": {"a": 11.853, "b": 8.343, "c": 9.938, "beta": 117.43}, "sites": [["Sn", "4c", 0.25, 0.25, 0], ["P", "8f", -0.0124, 0.2381, 0.0244], ["P", "8f", 0.1817, 0.0018, 0.6967], ["O", "8f", 0.0378, 0.3805, 0.4118], ["O", "8f", 0.0575, 0.0992, 0.153], ["O", "8f", 0.0615, 0.2391, 0.9322], ["O", "8f", 0.1433, 0.1461, 0.5819], ["O", "8f", 0.2272, 0.0618, 0.8549], ["O", "8f", 0.2219, 0.4027, 0.826]], "relaxed_in": "r²SCAN", "starting_structure": "a calculated one from the Materials Project"}, "values": {"band_gap_eV": 4.99, "gap_type": "indirect", "valence_top_at": "near k = (0, 0.7, 0)", "conduction_bottom_at": "Γ", "least_direct_gap_eV": 5.06, "least_direct_gap_at": "Γ", "band_gap_with_spin_orbit_eV": 5.0, "least_direct_gap_with_spin_orbit_eV": 5.06}, "ground_state": {"method": "r²SCAN", "program": "dft", "energy_above_hull_meV_per_atom": 38, "band_gap_eV": 3.84, "band_gap_with_spin_orbit_eV": 3.85, "magnetic_order": "none"}, "notes_on_the_results": {"notes": ["The remaining notes are on the crystal's structure and ground state.", "Another structure of this formula, one from the Materials Project in space group Pbcn, lies 19 meV per atom below the crystal."]}, "run_times": {"this_property": ["HSE06 single point with band energies, 2 runs (34 atoms): 14 s (12 k-points, bands at 1 k-point) and 23 s (16 k-points, bands at 4 k-points) on 16 vCPUs (AMD EPYC).", "HSE06+SOC single point with band energies (34 atoms, 12 k-points, bands at 1 k-point): 66 s on 32 vCPUs (AMD EPYC).", "Together these used 45 vCPU-minutes."]}}